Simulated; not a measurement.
{"formula": "Ba4Sr2Pd", "space_group": "C2/m", "property": "magnetic moments under pressure", "method": {"name": "r²SCAN, from cells of slightly less and more volume with the shape and atoms relaxed, at 0 K", "program": "dft", "known_error": "In our tests of r²SCAN on three strongly magnetic metals, the net moment's fall with pressure was within 12% of the measured one in two of them, but three times too small in YFe₂, and in 29 crystals whose d ln m/d ln V was 1 or more, another meta-GGA found no magnetic order in half, and typically differed by a factor of two in the rest."}, "caution": "The crystal's structure or ground state is in some doubt; see the notes after the results.", "structure": {"cell": {"a": 16.521, "b": 4.548, "c": 10.742, "beta": 105.02}, "sites": [["Ba", "4i", 0.1413, 0, 0.5279], ["Ba", "4i", 0.469, 0, 0.1825], ["Sr", "4i", 0.1884, 0, 0.1369], ["Pd", "2a", 0, 0, 0]], "relaxed_in": "r²SCAN", "starting_structure": "a calculated one from the Alexandria database"}, "values": {"log_moment_slope_with_log_volume": -0.1, "hydrostatic_bulk_modulus_GPa": 10.6}, "ground_state": {"method": "r²SCAN", "program": "dft", "energy_above_hull_meV_per_atom": 7, "magnetic_order": "antiferromagnetic"}, "notes_on_the_results": {"notes": ["With 2% less and more volume (steps of 0.02 in ln V), and the shape and atoms relaxed, in the same magnetic order, the pressure changes by +0.22 and −0.21 GPa, which is a bulk modulus of 10.6 GPa. Each 1% of volume changes a by 0.31%, b by 0.30% and c by 0.41%, and the angles too.", "The integral of the spin density's size, which is 0.44 μB per atom, changes by +0.19% when squeezed and by −0.22% when stretched, so d ln m/d ln V is −0.10.", "The remaining notes are on the crystal's structure and ground state.", "Only some starts reach its moments, and DFT often gives such a metal moments that the real one lacks, so this one's may not be real."]}, "run_times": {"this_property": ["r²SCAN relaxation in a fixed cell, 9 runs (14 atoms, 144 k-points, spin-polarised): from 2.0 min (1 step) to 6.8 min (3 steps) on 16 vCPUs, summing to 33 min."]}}